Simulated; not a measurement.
{"formula": "Hf2ZrPd4Sb4", "space_group": "Pm", "property": "plasma frequency and Fermi velocity", "method": {"name": "r²SCAN", "program": "The DFT code and BoltzTraP2 26.3.1", "known_error": "In our tests on 28 metals, its plasma frequencies missed the measured ones by 13% in the median and were mostly too high, most of all in the magnets Fe and FeSn, at 1.7 and 2.6 times the measured."}, "notes": ["BoltzTraP2 interpolated the bands from 660 irreducible k-points. The sums over the Fermi surface are at 300 K, without spin–orbit coupling. The plasma frequency is Drude's, unscreened. All electrons are taken to have one mean free path λ, which isn't calculated. Correlations that make electrons heavier are left out."], "caution": "Some of these results are doubtful; see the notes after them.", "values": {"plasma_frequency_eV": 1.17, "rms_fermi_velocity_1e5_m_per_s": 2.72, "resistivity_times_mean_free_path_1e-16_ohm_m2": 107, "lowest_plasma_frequency_eV": 0.63, "highest_plasma_frequency_eV": 1.6, "resistivity_times_mean_free_path_along_best_axis_1e-16_ohm_m2": 62.3, "resistivity_times_mean_free_path_along_worst_axis_1e-16_ohm_m2": 275}, "structure": {"cell": {"a": 6.895, "b": 4.169, "c": 7.966, "beta": 90.8}, "sites": [["Hf", "1a", 0, 0, 0], ["Hf", "1b", 0.4355, 0.5, 0.4999], ["Zr", "1a", 0.5131, 0, 0.9], ["Pd", "1a", 0.1174, 0, 0.6381], ["Pd", "1a", 0.5822, 0, 0.2684], ["Pd", "1b", 0.3437, 0.5, 0.1403], ["Pd", "1b", 0.8227, 0.5, 0.7724], ["Sb", "1a", 0.1846, 0, 0.3164], ["Sb", "1a", 0.724, 0, 0.5794], ["Sb", "1b", 0.2254, 0.5, 0.8206], ["Sb", "1b", 0.7429, 0.5, 0.1062]], "relaxed_in": "r²SCAN", "starting_structure": "a calculated one from the Open Quantum Materials Database"}, "ground_state": {"method": "r²SCAN", "program": "dft", "energy_above_hull_meV_per_atom": 97, "magnetic_order": "none"}, "notes_on_the_results": {"notes": ["The plasma frequency is 1.60 eV along b, 1.06 at 9° from the normal to the ab plane and 0.63 at 9° from a, with a root mean square of 1.17. On their own k-mesh, these sums have 0.15 states per eV and atom at the Fermi level.", "The resistivity times λ is 62.3 × 10⁻¹⁶ Ω m² along b, 121 at 8° from the normal to the ab plane and 275 at 8° from a, with a harmonic mean of 107.", "In this method it has few carriers, whose number rests on a slight overlap of the bands, so these figures are only rough."]}, "run_times": {"this_property": ["r²SCAN single point with band energies, 5 runs (11 atoms, 200 k-points): from 20 s (bands at 95 k-points) to 49 s (bands at 320 k-points) on 16 vCPUs (AMD EPYC), summing to 3.3 min.", "BoltzTraP2, band interpolation and Boltzmann transport, 3 runs (11 atoms): from 2 s (3 bands, 95 irreducible k-points) to 3 s (4 bands, 660 irreducible k-points) on 4 vCPUs (Intel Xeon), summing to 7 s.", "Together these used 53 vCPU-minutes."]}}